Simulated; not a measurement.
{"formula": "YMg11Pd", "space_group": "C2/m", "property": "orbital make-up of the electronic states", "method": {"name": "r²SCAN, with Löwdin's projections of the states", "program": "our DFT code", "known_error": "In our tests on 61 crystals, our DFT code and VASP agreed within 0.05 eV on a centre and 1 point on a share nine times in ten, but another choice of orbitals often changes a share by 10 to 60% of itself, and typically moves a centre by 0.1 eV, or by 0.3 for an early metal's d and 0.7 for a metal's p."}, "notes": ["Our DFT code projects the states on free atoms' orbitals, made orthogonal by Löwdin's method, and our own script averages over energy, so counts and shares are approximate.", "A shell's centre is the mean energy of the middle 80% of its filled states, over all its element's atoms, and its marks are the means around their 10% and 90% points. Its count includes its share of the bonds, so a formally empty shell has one too.", "Energies are from the Fermi level, and states are counted down to −12 eV, or −17 for Y 4d. A shell may have gaps between its marks, so its centre is a mean and needn't be a level. Weight in a distant band can pull a mark far out, and the centre too.", "Densities of states are of both spins, and are converged to about 5%, except beside narrow peaks and in dips. Those at the Fermi level are averaged over about 0.1 eV, so beside a steep edge they take in its tail.", "The d shell of Y is wide enough to take in part of the neighbours' states, so its weight in the filled states and at the Fermi level can be too high."], "caution": "Some of these results are doubtful; see the notes after them.", "structure": {"cell": {"a": 5.682, "b": 14.29, "c": 7.597, "beta": 110.87}, "sites": [["Y", "2a", 0, 0, 0], ["Mg", "2c", 0, 0, 0.5], ["Mg", "4e", 0.25, 0.25, 0], ["Mg", "8j", 0.0961, 0.3978, 0.2181], ["Mg", "8j", 0.1903, 0.1683, 0.359], ["Pd", "2d", 0, 0.5, 0.5]], "relaxed_in": "r²SCAN", "starting_structure": "a calculated one from the Alexandria database"}, "values": {"filled_shells": {"Y 4d": {"electrons_per_atom": 2.7, "centre_eV": -1.12, "lower_mark_eV": -3.5, "upper_mark_eV": -0.1}, "Pd 4d": {"electrons_per_atom": 9.7, "centre_eV": -3.13, "lower_mark_eV": -3.7, "upper_mark_eV": -2.2}}, "states_at_the_fermi_level_per_eV_per_atom": 0.51, "mean_states_per_eV_per_atom_in_ranges_from_the_fermi_level": {"−1.5 to 0 eV": 0.48, "−0.3 to 0 eV": 0.58, "0 to 0.3 eV": 0.38, "0 to 1.5 eV": 0.37}, "shares_at_the_fermi_level_percent": {"Y 4d": 29, "Pd 4d": 2, "the rest": 69}, "states_at_the_fermi_level_per_eV_per_atom_of_its_element": {"Y 4d": 1.92, "Pd 4d": 0.15}}, "ground_state": {"method": "r²SCAN", "program": "our DFT code", "energy_above_hull_meV_per_atom": 20, "magnetic_order": "none"}, "notes_on_the_results": {"notes": ["Within 1.5 eV of the Fermi level the density of states, per eV and atom and averaged over about 0.1 eV, is highest (0.60) at −0.20 eV. Within 1.5 eV of the Fermi level it is lowest (0.30) at +1.10 eV.", "The rest of the states lies in shells that aren't named, such as most elements' outer s, or in no orbital, as between the atoms. At the Fermi level it is so large that the named shells are a poor description. Most metals' empty p shells aren't projected on, so their neighbours' counts and shares take in part of that weight."]}, "run_times": {"this_property": ["Our DFT code, r²SCAN single point with density of states (13 atoms, 245 k-points, 1,690-point k-mesh for the density of states): 62 s on 16 vCPUs (AMD EPYC)."]}}